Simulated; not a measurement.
{"formula": "Sc4O4Se3", "space_group": "Amm2", "property": "lattice thermal conductivity", "of": {"temperature_K": 300}, "method": {"name": "harmonic phonons by finite displacements in r²SCAN", "program": "Our DFT code for the forces and phonopy 4.13 for the interpolation, with our own scripts for the force constants and sums", "known_error": "In our tests of r²SCAN, 11 of 136 crystals with a measured structure had an imaginary mode, and in 7 crystals whose lowest mode was at 20i to 73i cm⁻¹, VASP's lay within 9 cm⁻¹ of it."}, "notes": ["Wavevectors q are in the reciprocal axes of the conventional cell."], "structure": {"cell": {"a": 8.048, "b": 3.58, "c": 11.667}, "sites": [["Sc", "2a", 0, 0, 0.0093], ["Sc", "2b", 0.5, 0, 0], ["Sc", "4c", 0.2411, 0, 0.3462], ["O", "2a", 0, 0, 0.4236], ["O", "2b", 0.5, 0, 0.4063], ["O", "4c", 0.246, 0, 0.9388], ["Se", "2a", 0, 0, 0.6968], ["Se", "4c", 0.3492, 0, 0.6712]], "relaxed_in": "r²SCAN", "starting_structure": "a calculated one, made by putting other elements into a structure from the Materials Project or the Crystallography Open Database and relaxing it with the learned potential PET-OMat"}, "values": {"conductivity_W_per_m_K": null}, "ground_state": {"method": "r²SCAN", "program": "our DFT code", "energy_above_hull_meV_per_atom": 49, "magnetic_order": "none"}, "notes_on_the_results": {"notes": ["No conductivity was calculated, since the Boltzmann equation needs every phonon to be real.", "There are imaginary modes at 3 of the 6 wavevectors that were calculated. The lowest calculated mode is 60i cm⁻¹ at q = (0, 1/2, 1/2). It has 99% of its kinetic energy on Se, and moves the atoms mostly along a. Se moves furthest. So the crystal would distort at 0 K, unless zero-point motion prevents it. Heat can make such a structure stable, which harmonic phonons can't show.", "The remaining notes are on the crystal's structure and ground state.", "At its size, the gap in r²SCAN is typically 20 to 40% too narrow, by our tests, and can be under half the real one."]}, "run_times": {"this_property": ["Our DFT code, r²SCAN single point (11 atoms, 384 k-points): 1.9 min on 4 vCPUs (Intel Xeon).", "Our DFT code, r²SCAN single point, 93 runs: from 12 s (11 atoms, 384 k-points) to 2.5 min (22 atoms, 192 k-points) on 16 vCPUs, summing to 60 min.", "Our DFT code, r²SCAN DFPT permittivity and Born charges with their ground state (11 atoms, 144 k-points, 864-point k-mesh for the density and further k-points of its own for the field's response): 9.8 min on 4 vCPUs (AMD EPYC).", "phonopy, phonon spectrum and thermal properties from given force constants (11 atoms): 8 s on 4 vCPUs (Intel Xeon).", "phonopy, phonon density of states from given force constants (11 atoms): 3 s on 4 vCPUs (Intel Xeon).", "Together these used 17 vCPU-hours."]}}